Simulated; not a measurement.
{"formula": "BaSnSiSe4", "space_group": "P2_1/m", "property": "refractive index and optical absorption", "method": {"name": "r²SCAN+rVV10 by independent particles, moved to HSE06's gap, without excitons, local fields, phonons or spin–orbit coupling", "program": "dft", "known_error": "In our tests on 54 crystals with direct gaps over 1.2 eV, it missed the refractive index measured below the gap by 3% on average, while Abbe numbers were about a quarter too high, and absorption near the edge was often only half the measured."}, "notes": ["The onsets share the error of HSE06's gap. In our tests on 150 semiconductors to which it gave 1 to 4 eV, HSE06 missed the measured gap by 0.3 eV on average, and was up to about 1 eV too narrow in ionic ones.", "Coordinates of k are in the reciprocal axes of the conventional cell.", "The remaining notes are on the crystal's structure and ground state.", "The gap in r²SCAN+rVV10 is typically 20 to 30% too narrow, by our tests."], "caution": "Some of these results are doubtful; see the notes after them.", "values": {"refractive_index_at_long_wavelengths": 2.67, "electronic_permittivity": 7.13, "refractive_index_at_589_nm": 2.93, "refractive_index_at_589_nm_by_polarisation": {"at 25° from c": 2.9, "along b": 2.93, "at 44° from a": 2.97}, "birefringence_at_long_wavelengths": 0.056, "birefringence_at_589_nm": 0.069, "abbe_number": null, "onset_of_direct_absorption_at_1_per_μm_eV": 2.71, "onset_above_band_gap_eV": 0.23, "onset_of_direct_absorption_at_10_per_μm_eV": 2.95, "direct_absorption_at_589_nm_per_μm": 0, "efficiency_of_an_ideal_solar_cell_0.5_μm_thick_by_direct_absorption_percent": 7.8}, "structure": {"cell": {"a": 6.923, "b": 6.949, "c": 8.796, "beta": 108.84}, "sites": [["Ba", "2e", 0.2273, 0.25, 0.4376], ["Sn", "2e", 0.261, 0.25, 0.9738], ["Si", "2e", 0.7166, 0.25, 0.8062], ["Se", "2e", 0.9061, 0.25, 0.639], ["Se", "2e", 0.9095, 0.25, 0.0704], ["Se", "4f", 0.4918, 0.0087, 0.2456]], "relaxed_in": "r²SCAN+rVV10", "starting_structure": "a calculated one from the Alexandria database"}, "ground_state": {"method": "r²SCAN+rVV10", "program": "dft", "energy_above_hull_meV_per_atom": 28, "magnetic_order": "none"}, "notes_on_the_results": {"notes": ["Every transition is moved up by 0.37 eV, which makes the least direct gap 2.69 eV, as in HSE06. The band gap in HSE06 is 2.48 eV, and without phonons nothing is absorbed between the two.", "The transition across r²SCAN+rVV10's least direct gap, at a point near k = (0.4, 0.33, 0.08), is weak: its Kane energy 2|p|²/m is 0.23 eV, as a mean over polarisations. The first transition at that point whose mean Kane energy is 1 eV or more lies 0.83 eV higher.", "Some polarisation reaches 1 per μm at 2.69 eV, and at 2.90 eV all of them do, a spread of 0.21 eV. The first polarisation lies at 8° from a and the last nearly perpendicular to the ab plane, 90° apart.", "Up to 10 eV, the mean ε₂, smoothed, has a peak of 12 at 4.5 eV.", "The mean index rises by 0.2825 from 656 to 486 nm, for an Abbe number of 6.8, which doesn't count, since the crystal absorbs at or near those wavelengths.", "Sunlight (AM1.5G) offers 6.5 mA/cm² above the band gap of 2.48 eV, of which a film 500 nm thick on a mirror, with no reflection at its front, absorbs 3.9 by direct transitions. With only the radiative loss of a perfect absorber with that gap, a film's efficiency would be 7.8%.", "Spin–orbit coupling, which is left out, narrows the least direct gap by 0.06 eV, and may move the onsets by as much."]}, "run_times": {"this_property": ["HSE06 single point with band energies (14 atoms, 24 k-points, bands at 10 k-points): 73 s on 16 vCPUs (AMD EPYC).", "r²SCAN+rVV10 single point with independent-particle optics, 2 runs (14 atoms, 48 k-points): 51 s (1 k-point for the optics, 37 empty bands) and 16 min (81 empty bands) on 4 vCPUs (AMD EPYC).", "Together these used 88 vCPU-minutes."]}}